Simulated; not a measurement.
{"series": "Sc(N(CH3)2)* → Sc(CH3NCH2)* + H*, on the clean faces of conductors", "what_changes": "the face", "about": "These values are gathered from the members' own records, and the series may have further members that aren't given here. A pair of members is compared in the methods that have both. The methods disagree on it if two put it in opposite orders, each by more than any stated margin, and it's otherwise too close to tell if one is within that margin. Signs are counted likewise. A percentage is null where the mean size is within the margin. Agreement between methods doesn't show that they're right.", "quantities": [{"quantity": "the reaction's energy, in eV", "methods_and_checks": ["Plane-wave PAW DFT. rev-vdW-DF2 made the structures and vibrations, from starts that learned potentials proposed, and r²SCAN+rVV10, optB88-vdW and RPBE are single points on those structures. optB88-vdW is close kin to rev-vdW-DF2, so their agreement shows little, and RPBE has no dispersion, so it binds large fragments too weakly. A star marks what is adsorbed. Each fragment is alone in its cell on a clean face, where a film that grows is crowded and rough. Energies are electronic, with no zero-point energy unless they say so. Against 9 binding energies of H, O and small molecules on Ru, Rh and Ir, derived from measurements, the mean absolute error was 0.33 eV (29% of the mean size) in rev-vdW-DF2, 0.49 (43%) in r²SCAN+rVV10, 0.33 (29%) in optB88-vdW and 0.29 (25%) in RPBE. In rev-vdW-DF2, all of them were too strong. RPBE's error is mostly that of NH₃ and two alkanes, which it binds too weakly or not at all. In rev-vdW-DF2, 7 differences between them of over 0.2 eV (0.61 on average) were 25% off, and 100% had the right sign. So rev-vdW-DF2 missed our pass mark (0.2 eV and 25%, with differences under 50% off and 85% right in sign). Trends between faces are barely tested. No measured case had a halogen, a precursor or a large ligand, or was on Mo or a compound. In all 26 whole reactions that were checked against tabulated enthalpies (of metal halides, carbonyls and RuO₄), all four methods put the way from the gaseous precursor to the film too far uphill, by a mean 1.6 to 1.9 eV a molecule (47% to 57% of the mean size). Their spread doesn't show this error, and how it's shared among the steps is unknown."], "members": [{"member": "Al₃Sc(111)", "rev-vdW-DF2": 0.01, "r²SCAN+rVV10": 0.04, "optB88-vdW": 0.01, "RPBE": 0.17}, {"member": "ScSi(010)", "rev-vdW-DF2": -0.46, "r²SCAN+rVV10": -0.51, "optB88-vdW": -0.48, "RPBE": -0.33}], "agreement": {"margin": 0.05, "all methods but RPBE": {"on_each_member's_sign": {"agree": 1, "disagree": 0, "too_close_to_tell": 1}, "on_each_pair's_order": {"agree": 1, "disagree": 0}}, "all methods": {"on_each_member's_sign": {"agree": 1, "disagree": 0, "too_close_to_tell": 1}, "on_each_pair's_order": {"agree": 1, "disagree": 0}}, "r²SCAN+rVV10 against rev-vdW-DF2": {"on_each_member's_sign": {"agree": 1, "disagree": 0, "too_close_to_tell": 1}, "on_each_pair's_order": {"agree": 1, "disagree": 0}, "mean_difference": -0.01, "mean_absolute_difference_as_percent_of_the_mean_size": 17.0, "mean_absolute_difference_in_changes_between_members_as_percent_of_their_mean_size": 17.0}, "optB88-vdW against rev-vdW-DF2": {"on_each_member's_sign": {"agree": 1, "disagree": 0, "too_close_to_tell": 1}, "on_each_pair's_order": {"agree": 1, "disagree": 0}, "mean_difference": -0.01, "mean_absolute_difference_as_percent_of_the_mean_size": 4.3, "mean_absolute_difference_in_changes_between_members_as_percent_of_their_mean_size": 4.3}, "RPBE against rev-vdW-DF2": {"on_each_member's_sign": {"agree": 1, "disagree": 0, "too_close_to_tell": 1}, "on_each_pair's_order": {"agree": 1, "disagree": 0}, "mean_difference": 0.145, "mean_absolute_difference_as_percent_of_the_mean_size": 61.7, "mean_absolute_difference_in_changes_between_members_as_percent_of_their_mean_size": 6.4}}}, {"quantity": "the barrier, as the rise from the reactants to the highest of them, the top and the products, in eV", "methods_and_checks": ["Plane-wave PAW DFT. rev-vdW-DF2 made the structures and vibrations, from starts that learned potentials proposed, and r²SCAN+rVV10, optB88-vdW and RPBE are single points on those structures. optB88-vdW is close kin to rev-vdW-DF2, so their agreement shows little, and RPBE has no dispersion, so it binds large fragments too weakly. A star marks what is adsorbed. Each fragment is alone in its cell on a clean face, where a film that grows is crowded and rough. Energies are electronic, with no zero-point energy unless they say so. Against 15 barriers of small molecules on Ru, Rh, Ir and NiAl, derived from measurements (three are those of functionals that match molecular beams, one of them RPBE), the mean absolute error was 0.41 eV (46% of the mean size) in rev-vdW-DF2, 0.50 (55%) in r²SCAN+rVV10, 0.35 (39%) in optB88-vdW and 0.16 (18%) in RPBE. On average rev-vdW-DF2 put the 7 from the gas 0.56 eV (77%) too low, the 5 splittings on the surface 0.29 eV (31%) too low and the 3 recombinations 0.28 eV (22%) too high. In rev-vdW-DF2, 29 differences between them of over 0.2 eV (0.87 on average) were 58% off, and 86% had the right sign. So rev-vdW-DF2 missed our pass mark (0.2 eV and 25%, with differences under 50% off and 85% right in sign). RPBE met it. Trends between faces are barely tested. No measured case had a halogen, a precursor or a large ligand, or was on Mo or a silicide. In all 26 whole reactions that were checked against tabulated enthalpies (of metal halides, carbonyls and RuO₄), all four methods put the way from the gaseous precursor to the film too far uphill, by a mean 1.6 to 1.9 eV a molecule (47% to 57% of the mean size). Their spread doesn't show this error, and how it's shared among the steps is unknown."], "members": [{"member": "Al₃Sc(111)", "rev-vdW-DF2": 0.9, "r²SCAN+rVV10": 1.02, "optB88-vdW": 0.91, "RPBE": 0.99}, {"member": "ScSi(010)", "rev-vdW-DF2": 0.61, "r²SCAN+rVV10": 0.68, "optB88-vdW": 0.64, "RPBE": 0.71}], "agreement": {"margin": 0.05, "all methods but RPBE": {"on_each_member's_sign": {"agree": 2, "disagree": 0}, "on_each_pair's_order": {"agree": 1, "disagree": 0}}, "all methods": {"on_each_member's_sign": {"agree": 2, "disagree": 0}, "on_each_pair's_order": {"agree": 1, "disagree": 0}}, "r²SCAN+rVV10 against rev-vdW-DF2": {"on_each_member's_sign": {"agree": 2, "disagree": 0}, "on_each_pair's_order": {"agree": 1, "disagree": 0}, "mean_difference": 0.095, "mean_absolute_difference_as_percent_of_the_mean_size": 12.6, "mean_absolute_difference_in_changes_between_members_as_percent_of_their_mean_size": 17.2}, "optB88-vdW against rev-vdW-DF2": {"on_each_member's_sign": {"agree": 2, "disagree": 0}, "on_each_pair's_order": {"agree": 1, "disagree": 0}, "mean_difference": 0.02, "mean_absolute_difference_as_percent_of_the_mean_size": 2.6, "mean_absolute_difference_in_changes_between_members_as_percent_of_their_mean_size": 6.9}, "RPBE against rev-vdW-DF2": {"on_each_member's_sign": {"agree": 2, "disagree": 0}, "on_each_pair's_order": {"agree": 1, "disagree": 0}, "mean_difference": 0.095, "mean_absolute_difference_as_percent_of_the_mean_size": 12.6, "mean_absolute_difference_in_changes_between_members_as_percent_of_their_mean_size": 3.4}}}]}